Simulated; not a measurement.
{"formula": "YAgSnS4", "space_group": "Imma", "property": "relaxed structure and formation energy", "method": {"name": "r²SCAN", "program": "dft", "known_error": "On compounds other than oxides and halides in our tests, it missed measured formation enthalpies by 0.06 eV per atom and volumes by 1.6% on average. Its competing phases and elements may have used any of our builds. Put on one zero, their energies agreed within 0.13 meV per atom in nine of ten, but about one magnetic run in fifty ended in another state."}, "notes": ["A learned potential took the relaxation's first steps, and DFT finished it. No distortion of lower symmetry was looked for, except any that an order of spins or orbitals brings, so the crystal may be unstable against one.", "The values with spin–orbit coupling rest on a further run, with no atom moved. All the others leave it out.", "The hull is built from a list of measured and predicted phases of these elements, in the same method. Most of those were relaxed by a learned potential and then loosely by DFT, which in a few left the potential's cell as it was.", "In our tests the cohesive energies of 22 transition metals missed by 0.4 eV per atom on average, and a compound carries its elements' errors in proportion.", "A label such as S1 counts that element's sites, in the structure's order.", "The formation energy is relative to fcc Ag, hcp Y (ferromagnetic in r²SCAN, unlike the real metal; the moments lower that metal by about 40 meV per Y atom), grey Sn and orthorhombic S₈.", "Our list of phases has no other structure of this formula, so none was compared.", "r²SCAN puts Cu's and Ag's filled d levels too high, so such a compound's gap is typically 0.6 to 1.1 eV too narrow, and can close."], "caution": "Some of these results are doubtful; see the notes after them.", "structure": {"cell": {"a": 7.694, "b": 7.899, "c": 11.025}, "sites": [["Ag", "4e", 0, 0.25, 0.6232], ["Y", "4a", 0, 0, 0], ["Sn", "4c", 0.25, 0.25, 0.25], ["S", "8h", 0, 0.0246, 0.2505], ["S", "8i", 0.2409, 0.25, 0.0178]], "relaxed_in": "r²SCAN", "before_relaxation": {"source": "a calculated one from the Alexandria database", "space_group": "Imma", "cell": {"a": 7.766, "b": 7.94, "c": 11.093}, "sites": [["Ag", "4e", 0, 0.25, 0.6216], ["Y", "4a", 0, 0, 0], ["Sn", "4c", 0.25, 0.25, 0.25], ["S", "8h", 0, 0.0239, 0.25], ["S", "8i", 0.2396, 0.25, 0.0168]]}}, "values": {"formation_energy_eV_per_atom": -1.084, "energy_above_hull_meV_per_atom": 21, "cohesive_energy_eV_per_atom": 4.24, "band_gap_eV": 0.37, "gap_is_direct": true, "least_direct_gap_eV": 0.37, "density_g_per_cm3": 4.4, "volume_Å3_per_atom": 23.93, "magnetic_order": "none", "formation_energy_with_spin_orbit_eV_per_atom": -1.081, "band_gap_with_spin_orbit_eV": 0.37, "least_direct_gap_with_spin_orbit_eV": 0.37, "dimensions_of_bonding": 3, "is_polar": false, "nearest_neighbours_Å": {"Ag–S": 2.53, "Sn–S": 2.56, "Y–S": 2.72}, "neighbours": {"Ag": "4 S (2 at 2.53 and 2 at 2.58 Å) [AgS₄ tetrahedron, angles 104 to 115°]", "Y": "6 S (4 at 2.72 and 2 at 2.77 Å) [YS₆ octahedron, angles 83 to 97°]", "Sn": "6 S (2 at 2.56 and 4 at 2.62 Å) [SnS₆ octahedron, angles 86 to 94°]", "S1": "1 Ag at 2.58 Å, 2 Sn at 2.62 Å and 1 Y at 2.77 Å", "S2": "1 Ag at 2.53 Å, 1 Sn at 2.56 Å and 2 Y at 2.72 Å"}, "shortest_distances_of_other_pairs_Å": {"Sn–Sn": 3.85, "Y–Sn": 3.9, "Y–Y": 3.95}, "lowest_mixture_of_other_formulas": [{"formula": "YAgS2", "space_group": "Pnma", "share_of_atoms": 0.571, "formation_energy_eV_per_atom": -1.566, "structure_is_by_analogy": true}, {"formula": "SnS2", "space_group": "P-3m1", "share_of_atoms": 0.429, "formation_energy_eV_per_atom": -0.492, "structure_is_from": "the Materials Project"}], "energy_above_that_mixture_meV_per_atom": 21}, "notes_on_the_results": {"notes": ["With a gap as narrow as this crystal's, r²SCAN can put the wrong valley lowest, as it does in Ge.", "Through its 4 S, Ag shares corners with 6 Y and 6 Sn. Through its 6 S, Y shares edges with 2 Y and 4 Sn, and corners with 6 Ag. Through its 6 S, Sn shares edges with 4 Y and 2 Sn, and corners with 6 Ag.", "No moments survive from a start with parallel spins.", "The band gap is direct, at Γ."]}, "run_times": {"relaxation_and_ground_state": ["The learned potential PET-MAD, first guess at the structure, which DFT may not use (14 atoms): 12 s on 4 vCPUs (AMD EPYC).", "r²SCAN single point, 6 runs (14 atoms): from 9 s (48 k-points, light settings) to 20 s (128 k-points) on 4 vCPUs (AMD EPYC), summing to 82 s.", "r²SCAN relaxation (14 atoms, 4×4×4 k-mesh, 4 steps): 9 s on 16 vCPUs (AMD EPYC).", "r²SCAN single point with band energies (14 atoms, 4×4×4 k-mesh, bands at 92 k-points): 11 s on 16 vCPUs (AMD EPYC).", "r²SCAN single point with band energies, 2 runs (14 atoms, 4×4×4 k-mesh): 10 s (bands at 11 k-points) and 13 s (bands at 7 k-points) on 4 vCPUs (AMD EPYC).", "r²SCAN+SOC single point with band energies (14 atoms, 48 k-points, bands at 12 k-points): 15 s on 16 vCPUs (AMD EPYC).", "Together these used 17 vCPU-minutes."]}}